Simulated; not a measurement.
{"formula": "Ba2Pd6InSb", "space_group": "R-3m", "property": "orbital make-up of the electronic states", "method": {"name": "r²SCAN, with Löwdin's projections of the states", "program": "our DFT code", "known_error": "In our tests on 61 crystals, our DFT code and VASP agreed within 0.05 eV on a centre and 1 point on a share nine times in ten, but another choice of orbitals often changes a share by 10 to 60% of itself, and typically moves a centre by 0.1 eV, or by 0.3 for an early metal's d and 0.7 for a metal's p."}, "notes": ["Our DFT code projects the states on free atoms' orbitals, made orthogonal by Löwdin's method, and our own script averages over energy, so counts and shares are approximate.", "A shell's centre is the mean energy of the middle 80% of its filled states, over all its element's atoms, and its marks are the means around their 10% and 90% points. Its count includes its share of the bonds, so a formally empty shell has one too.", "Energies are from the Fermi level, and states are counted down to −12 eV, or −17 for Ba 5p, In 5s, In 5p, Sb 5s and Sb 5p. A shell may have gaps between its marks, so its centre is a mean and needn't be a level. Weight in a distant band can pull a mark far out, and the centre too.", "Densities of states are of both spins, and are converged to about 5%, except beside narrow peaks and in dips. Those at the Fermi level are averaged over about 0.1 eV, so beside a steep edge they take in its tail.", "The rest of the states lies in shells that aren't named, such as most elements' outer s, or in no orbital, as between the atoms. Most metals' empty p shells aren't projected on, so their neighbours' counts and shares take in part of that weight.", "The empty d shell of Ba is projected on for the shares, and not for the counts.", "The d shell of Ba is wide enough to take in part of the neighbours' states, so its weight at the Fermi level can be too high.", "These states are calculated without spin–orbit coupling, which would split Ba 5p, In 5p and Sb 5p."], "caution": "Some of these results are doubtful; see the notes after them.", "structure": {"cell": {"a": 6.934, "c": 17.783}, "sites": [["Ba", "6c", 0, 0, 0.2782], ["Pd", "18h", 0.1313, 0.8687, 0.1196], ["In", "3a", 0, 0, 0], ["Sb", "3b", 0, 0, 0.5]], "relaxed_in": "r²SCAN", "starting_structure": "a calculated one from the Alexandria database"}, "values": {"filled_shells": {"Ba 5p": {"electrons_per_atom": 6.0, "centre_eV": -13.76, "lower_mark_eV": -13.9, "upper_mark_eV": -13.7}, "Pd 4d": {"electrons_per_atom": 9.5, "centre_eV": -2.41, "lower_mark_eV": -3.9, "upper_mark_eV": -1.2}, "In 5s": {"electrons_per_atom": 1.2, "centre_eV": -5.95, "lower_mark_eV": -6.7, "upper_mark_eV": -2.6}, "In 5p": {"electrons_per_atom": 2.2, "centre_eV": -2.25, "lower_mark_eV": -4.5, "upper_mark_eV": -0.5}, "Sb 5s": {"electrons_per_atom": 1.5, "centre_eV": -10.15, "lower_mark_eV": -10.3, "upper_mark_eV": -6.0}, "Sb 5p": {"electrons_per_atom": 3.7, "centre_eV": -3.18, "lower_mark_eV": -5.2, "upper_mark_eV": -0.3}}, "states_at_the_fermi_level_per_eV_per_atom": 0.22, "mean_states_per_eV_per_atom_in_ranges_from_the_fermi_level": {"−1.5 to 0 eV": 0.93, "−0.3 to 0 eV": 0.65, "0 to 0.3 eV": 0.084, "0 to 1.5 eV": 0.35}, "shares_at_the_fermi_level_percent": {"Pd 4d": 51, "Sb 5p": 21, "Ba 5d": 9, "In 5p": 6, "the rest": 12}, "states_at_the_fermi_level_per_eV_per_atom_of_its_element": {"Ba 5d": 0.1, "Pd 4d": 0.18, "In 5s": 0.004, "In 5p": 0.12, "Sb 5s": 0.003, "Sb 5p": 0.45}}, "ground_state": {"method": "r²SCAN", "program": "our DFT code", "energy_above_hull_meV_per_atom": 80, "magnetic_order": "none"}, "notes_on_the_results": {"notes": ["Averaged over about 0.1 eV, the curve that gives the ranges' means has 0.435 at its own Fermi level, so the figures at the Fermi level depend much on how the states are smeared and sampled.", "Within 1.5 eV of the Fermi level the density of states, per eV and atom and averaged over about 0.1 eV, is highest (2.68) at −1.45 eV. Within 1.5 eV of the Fermi level it is lowest (0.073) at +0.15 eV.", "The remaining notes are on the crystal's structure and ground state.", "The crystal's relaxation began in space group C2/m with 10 atoms in the primitive cell, and ended within 0.03 Å of the higher symmetry of space group R-3m."]}, "run_times": {"this_property": ["Our DFT code, r²SCAN single point with density of states, 2 runs (10 atoms, 7×7×7 k-mesh, 13×13×13 k-mesh for the density of states): 98 s to 2.9 min each on 16 vCPUs (Intel Xeon).", "Of these, the runs added for the analysis of the shells (methods run: r²SCAN) used 26 vCPU-minutes.", "Of these, the runs added for the analysis of the Fermi level (methods run: r²SCAN) used 46 vCPU-minutes.", "A calculation may also rest on runs that weren't added for it."]}}